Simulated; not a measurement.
{"formula": "Ba6IrAg2Au", "space_group": "P2_1/c", "property": "plasma frequency and Fermi velocity", "method": {"name": "r²SCAN", "program": "The DFT code and BoltzTraP2 26.3.1", "known_error": "In our tests on 28 metals, its plasma frequencies missed the measured ones by 13% in the median and were mostly too high, most of all in the magnets Fe and FeSn, at 1.7 and 2.6 times the measured."}, "notes": ["BoltzTraP2 interpolated the bands from 4054 irreducible k-points. The sums over the Fermi surface are at 300 K, without spin–orbit coupling. The plasma frequency is Drude's, unscreened. All electrons are taken to have one mean free path λ, which isn't calculated. Correlations that make electrons heavier are left out."], "values": {"plasma_frequency_eV": 1.5, "rms_fermi_velocity_1e5_m_per_s": 2.51, "resistivity_times_mean_free_path_1e-16_ohm_m2": 58.6, "lowest_plasma_frequency_eV": 1.35, "highest_plasma_frequency_eV": 1.65, "resistivity_times_mean_free_path_along_best_axis_1e-16_ohm_m2": 49.0, "resistivity_times_mean_free_path_along_worst_axis_1e-16_ohm_m2": 70.4}, "structure": {"cell": {"a": 7.953, "b": 8.794, "c": 14.075, "beta": 123.03}, "sites": [["Ba", "4e", 0.1053, 0.0407, 0.2401], ["Ba", "4e", 0.231, 0.6975, 0.0659], ["Ba", "4e", 0.3738, 0.1731, 0.0615], ["Ir", "2a", 0, 0, 0], ["Ag", "4e", 0.3024, 0.1044, 0.7544], ["Au", "2d", 0.5, 0, 0.5]], "relaxed_in": "r²SCAN", "starting_structure": "a calculated one from the Alexandria database"}, "ground_state": {"method": "r²SCAN", "program": "dft", "energy_above_hull_meV_per_atom": 19, "magnetic_order": "none"}, "notes_on_the_results": {"notes": ["The plasma frequency is 1.65 eV along b, 1.49 at 9° from [10−1] and 1.35 at 27° from [101], with a root mean square of 1.50. On their own k-mesh, these sums have 0.57 states per eV and atom at the Fermi level.", "The resistivity times λ is 49.0 × 10⁻¹⁶ Ω m² along b, 60.4 at 12° from c and 70.4 at 12° from the normal to the bc plane, with a harmonic mean of 58.6."]}, "run_times": {"this_property": ["r²SCAN single point with band energies, 18 runs (20 atoms, 60 k-points): from 32 s (bands at 33 k-points) to 8.8 min (bands at 675 k-points) on 16 vCPUs (Intel Xeon), summing to 50 min.", "BoltzTraP2, band interpolation and Boltzmann transport, 5 runs (20 atoms): from 2 s (11 bands, 33 irreducible k-points) to 11 s (12 bands, 1,456 irreducible k-points) on 4 vCPUs (AMD EPYC), summing to 25 s.", "BoltzTraP2, band interpolation and Boltzmann transport (20 atoms, 12 bands, 4,054 irreducible k-points): 36 s on 32 vCPUs (AMD EPYC).", "Together these used 14 vCPU-hours."]}}